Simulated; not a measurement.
{"formula": "PbVO2(SeO3)F", "space_group": "Pbca", "property": "a calculation that gave no result", "of": "a U for most anions' p and metals' d shells, and the gap", "method": {"name": "ACBN0, starting from the crystal as relaxed in r²SCAN", "program": "Octopus 16.4", "in_general": "ACBN0 gives most anions' p shells and most metals' filled or filling d shells a U, from their Hartree–Fock energy, self-consistently in PBEsol without spin–orbit coupling. Its orbitals aren't orthogonalised, which can change gaps by 1 eV. A magnet starts from its ground state's order, and its orbitals' states aren't searched. On 67 crystals, four magnetic, our tests missed measured gaps by 0.5 eV on average, and by up to 2.4. Our own scripts read the gaps from them."}, "notes": ["Its times may leave out other runs that it had begun."], "structure": {"cell": {"a": 8.159, "b": 12.974, "c": 9.848}, "sites": [["Pb", "8c", 0.1463, 0.1744, 0.2387], ["V", "8c", 0.0821, 0.5969, 0.9492], ["Se", "8c", 0.1733, 0.5884, 0.5517], ["O", "8c", 0.0463, 0.016, 0.3732], ["O", "8c", 0.1323, 0.6074, 0.3873], ["O", "8c", 0.139, 0.1515, 0.5669], ["O", "8c", 0.1766, 0.6676, 0.8386], ["O", "8c", 0.2313, 0.0409, 0.055], ["F", "8c", 0.0974, 0.7011, 0.0999]], "relaxed_in": "r²SCAN", "starting_structure": "a measured one from the Crystallography Open Database"}, "notes_on_the_results": {"notes": ["The calculation was stopped at our limit on time or memory, which doesn't show that ACBN0 fails here."]}, "run_times": {"this_calculation": ["Octopus, PBEsol ACBN0 self-consistent DFT+U ground state, unfinished (72 atoms, 2×2×2 k-mesh, 48×58×76 real-space grid): 9.8 h on 60 vCPUs (Intel Xeon)."]}}